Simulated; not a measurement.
{"what": "the O 1s and Si 2p XPS lines at a defect", "defect": "a dangling bond on N, backed by two Si", "passivant": "O in place of the N", "place": "3.7 Å into the amorphous Si₄O₅N₂ from interface 2, Si(001) under Si₄O₅N₂", "stack": "Si₄O₅N₂ on Si(001)", "series": ["XPS lines: one dangling bond's passivants (at H146, a dangling bond on N, backed by two Si) in a stack of Si₄O₅N₂ on Si(001), by the passivant"], "model": "The clean cell has 236 atoms and is 11.5 × 11.5 Å in the plane. It repeats 18 Å of Si and 11 Å of amorphous Si₄O₅N₂, with no vacuum. In the plane the Si has r²SCAN's lattice constant (a = 5.444 Å). The film is one small, fully bonded network of about 2.4 g/cm³, which stands in for the glass. The channel's atoms with one, two and three bonds to O or N number 4, 4 and 1 at interface 1, and 4, 5 and 3 at interface 2. The cell is one of 48 networks that were annealed by switching bonds under a model of springs, with six H atoms on chosen sorts of site. The learned potential PET-MAD relaxed the lowest, and r²SCAN chose among eight for a low energy, a clean gap, a small field in the channel and a usual density. The cell was aged until 47 anneals and pushes with PET-MAD proposed nothing that r²SCAN put 0.01 eV lower. r²SCAN then relaxed its atoms and its period. A real interface has many local structures, and this is only one.", "method": "XPS binding energies by ΔSCF in VASP 6.6.1, with plane waves to 420 eV and PAW potentials, in the screened hybrid HSE06, the meta-GGA r²SCAN and the GGA PBEsol, each self-consistent. A binding energy is the total energy with one core electron taken from one atom, less the ground state's, with the atoms held. The valence electrons relax about the hole. The hole is spherical and has no spin, and the other core electrons are frozen, so there are no multiplets, spin–orbit splittings, satellites or widths. The structures were relaxed beforehand in our DFT code's HSE06. The runs have the one k-point (¼, ¼, ¼). The electron leaves the cell, and the hole's periodic images are removed by this study's own solution of Komsa and Pasquarello's model, with the layers' calculated optical permittivities. That leaves a lone hole at its nearest interface, with the thick layer on each side going on for ever, and with any layer of under 8.5 Å between them as it is. No layer has free carriers. The defect has the lowest form that a search found near its site, from starts that were built by rule or proposed by learned potentials. It's named as it was built, and its bonds show what it became. Only a few of the added and near atoms have a hole. Most near ones were picked for a bond to an added atom or for the largest change of their potential in our DFT code, so they aren't typical. Each charge has the spin that a search for lower electronic states found in our DFT code, and keeps it with the hole. Of the charges that stayed at the defect, those given are up to three that HSE06 has lowest as the Fermi level crosses the gap of Si, with the one at its top, and the neutral one of a bare O vacancy. None under −4 was tried, and those over +4 only for some impurities and added protons. The defect's own images are removed by that model too, with static permittivities, and its cell is lined up with the clean stack at the far atoms. The PAW files are H, N, O and Si_GW. VASP's warning from BRMIX comes once, as a charged cell's run starts from neutral atoms' densities, and is harmless there. Where mixing didn't settle, a run went on by direct minimisation, and any error from FEXCP is that first try's.", "known_errors": "Against measurements, this study's HSE06 values (r²SCAN's at metals) were off on average by 0.32 eV (28.4%) in 55 shifts of atoms at interfaces or defects (with the right sign in 50 of the 51 of 0.3 eV or more), 0.33 eV (12.1%) in 16 shifts between layers (with the right sign in 16 of the 16 of 0.3 eV or more) and 0.42 eV (42% of a typical shift of 1 eV) in 38 lines counted from another element's or from a metal's Fermi level. Our marks are 25% with nine right signs in ten for each of the first two groups, and 0.5 eV for the third. By those, the first misses. Without GeO₂'s values, whose miss led us to change Ge's PAW file, the first group was 0.29 eV (26.6%) off, and the first misses. 49 more measured values have no calculated one. A measured peak's assignment to a bonding is itself often inferred, and some were measured on another shell, as Ga's and Ge's 3d. Of the shifts in the first two groups, O's 12 were 0.50 eV (32.1%) off; Si's 36 were 0.20 eV (10.8%) off. As a test of the frozen core, HSE06's shifts between gas molecules were set against all-electron ΔSCF in PySCF: O 1s was, on average over 15 shifts, 0.02 eV (1%) off; Si 2p was, on average over 5 shifts, 0.26 eV (12%) too large. In r²SCAN, a cell of twice the area moved six shifts in three clean stacks by up to 0.04 eV (4% of a shift of 1 eV), and a 4 × 4 mesh of k-points by up to 0.01. A shift between two layers includes this model's interface dipole. Its error can only be judged from the band offsets, which have the functional's own error too. Over this study's defects the size checks average 0.02, 0.03 and 0.07 eV at charges 0, ±1 and ±2 (about 9, 3 and 6% of the initial-state changes), though far-reaching forms have none. At ±3 and ±4, where few have one, the correction for the defect's images averages 0.4 eV (25%). No higher charge has one, so those are the least sure. ", "conventions": "A shift is positive where the binding energy is higher, and counts from a layer's mean line in the clean stack: O 1s from that of the amorphous Si₄O₅N₂ and Si 2p from that of the Si. A mean line is that of the layer's regular inner atoms, with their mean initial state and the mean screening of up to three of them. A shift's initial-state part is that of the core's Kohn–Sham level in the ground state, and its final-state part is the rest, which comes from how the hole is screened. Each binding energy is calculated as a difference from the same line in a gas, and put on an absolute scale by the measured O 1s at 539.9 eV in H₂O (as given in Huang, J. Chem. Theory Comput., 20, 7990, 2024) and Si 2p at 107.3 eV in SiH₄ (as given in Ozaki, arXiv:1607.05544, 2016). A shift uses no measured value. The valence edge of Si is its bulk's, at the layer's middle in the clean stack, in each functional's own bands, and a crystal's includes spin–orbit coupling. Its distance from this cell's last filled level is our DFT code's, with r²SCAN's for PBEsol. A measurement from the Fermi level is higher by that level's height over the edge. An IAO charge is an atom's charge in our DFT code's intrinsic atomic orbitals, in HSE06, without the hole. Atoms keep their numbers in the clean stack. A depth counts from the plane that divides two layers, which an interface's own atoms can lie on either side of. Both interfaces are Si(001) under Si₄O₅N₂. Added atoms follow the last. A change is an atom's binding energy with the defect, less its own in the clean stack. Places in Å count from the defect's centre, with z across the layers.", "mean_lines_of_the_clean_stack": [{"line": "Si 2p", "layer": "Si", "inner_atoms": 81, "of_which_a_hole_counts_in_the_mean": 1, "shift_eV": "the zero", "Si 2p binding energy from the valence edge of Si, eV": {"HSE06": 99.16, "r²SCAN": 99.3, "PBEsol": 99.62}, "standard_deviation_of_their_initial_state_shifts_in_PBEsol_eV": 0.12, "slope_of_the_layer's_initial_state_shifts_along_z_in_PBEsol_eV_per_nm": 0.03, "part of the line that is screening by the other layers, in the continuum model, eV": 0.02}, {"line": "Si 2p", "layer": "amorphous Si₄O₅N₂", "inner_atoms": 14, "of_which_a_hole_counts_in_the_mean": 3, "shift_eV": {"HSE06": 3.64, "r²SCAN": 3.76, "PBEsol": 3.39}, "Si 2p binding energy from the valence edge of Si, eV": {"HSE06": 102.8, "r²SCAN": 103.06, "PBEsol": 103.01}, "standard_deviation_of_their_initial_state_shifts_in_PBEsol_eV": 0.24, "slope_of_the_layer's_initial_state_shifts_along_z_in_PBEsol_eV_per_nm": -0.26, "part of the line that is screening by the other layers, in the continuum model, eV": -0.2}, {"line": "O 1s", "layer": "amorphous Si₄O₅N₂", "inner_atoms": 17, "of_which_a_hole_counts_in_the_mean": 3, "shift_eV": "the zero", "O 1s binding energy from the valence edge of Si, eV": {"HSE06": 532.01, "r²SCAN": 532.35, "PBEsol": 532.5}, "standard_deviation_of_their_initial_state_shifts_in_PBEsol_eV": 0.14, "slope_of_the_layer's_initial_state_shifts_along_z_in_PBEsol_eV_per_nm": -0.26, "part of the line that is screening by the other layers, in the continuum model, eV": -0.19}], "the_same_atoms_in_the_clean_stack": [{"atom": "Si153", "place": "2.7 Å into the amorphous Si₄O₅N₂ from interface 2", "bonds_angstrom": {"O221": 1.632, "O217": 1.638, "N145": 1.708, "N130": 1.72}, "iao_charge": 1.67, "Si 2p shift, eV": {"HSE06": 2.98, "r²SCAN": 3.1, "PBEsol": 2.75}, "parts_of_PBEsol's_shift_eV": {"initial_state": 1.02, "final_state": 1.73}}, {"atom": "Si151", "place": "3.6 Å into the amorphous Si₄O₅N₂ from interface 2", "bonds_angstrom": {"O235": 1.622, "N123": 1.697, "N145": 1.711, "N124": 1.792}, "iao_charge": 1.58, "Si 2p shift, eV": {"HSE06": 2.78, "r²SCAN": 2.89, "PBEsol": 2.57}, "parts_of_PBEsol's_shift_eV": {"initial_state": 0.91, "final_state": 1.66}}, {"atom": "O227", "place": "4.2 Å into the amorphous Si₄O₅N₂ from interface 1", "bonds_angstrom": {"Si154": 1.61, "Si179": 1.615}, "bond_angles_degrees": [141], "iao_charge": -0.92, "O 1s shift, eV": {"HSE06": -0.07, "r²SCAN": -0.08, "PBEsol": -0.05}, "parts_of_PBEsol's_shift_eV": {"initial_state": -0.08, "final_state": 0.03}}], "with_the_defect": [{"charge": "0", "net_spin_moment_mu_B": 0, "Fermi levels at which our DFT code's HSE06 has it lowest of the charges that stayed at the defect, in eV over the valence edge of Si where that layer comes nearest, in a gap of 1.13 eV": [0.0, 1.13], "place": "3.6 Å into the amorphous Si₄O₅N₂ from interface 2", "new_bonds_angstrom": {"Si151–O237": 1.64, "Si153–O237": 1.64}, "atoms_with_a_hole": [{"atom": "O237", "which": "added", "place": "3.6 Å into the amorphous Si₄O₅N₂ from interface 2", "bonds_angstrom": {"Si151": 1.638, "Si153": 1.64}, "bond_angles_degrees": [122], "iao_charge": -0.91, "O 1s shift, eV": {"HSE06": -0.31, "r²SCAN": -0.32, "PBEsol": -0.32}, "parts_of_PBEsol's_shift_eV": {"initial_state": -0.17, "final_state": -0.15}}, {"atom": "Si153", "which": "bonded to the added O", "place": "2.7 Å into the amorphous Si₄O₅N₂ from interface 2", "bonds_angstrom": {"O217": 1.628, "O221": 1.632, "O237": 1.64, "N130": 1.718}, "iao_charge": 1.73, "Si 2p shift, eV": {"HSE06": 3.38, "r²SCAN": 3.5, "PBEsol": 3.12}, "parts_of_PBEsol's_shift_eV": {"initial_state": 1.33, "final_state": 1.79}, "change_eV": {"HSE06": 0.4, "r²SCAN": 0.4, "PBEsol": 0.37}, "parts_of_PBEsol's_change_eV": {"initial_state": 0.31, "final_state": 0.06}}, {"atom": "Si151", "which": "bonded to the added O", "place": "3.5 Å into the amorphous Si₄O₅N₂ from interface 2", "bonds_angstrom": {"O235": 1.619, "O237": 1.638, "N123": 1.695, "N124": 1.779}, "iao_charge": 1.65, "Si 2p shift, eV": {"HSE06": 3.15, "r²SCAN": 3.26, "PBEsol": 2.91}, "parts_of_PBEsol's_shift_eV": {"initial_state": 1.18, "final_state": 1.73}, "change_eV": {"HSE06": 0.37, "r²SCAN": 0.37, "PBEsol": 0.34}, "parts_of_PBEsol's_change_eV": {"initial_state": 0.27, "final_state": 0.07}}, {"atom": "O227", "which": "3.5 Å from the defect's centre", "place": "4.2 Å into the amorphous Si₄O₅N₂ from interface 1", "bonds_angstrom": {"Si154": 1.604, "Si179": 1.607}, "bond_angles_degrees": [142], "iao_charge": -0.91, "O 1s shift, eV": {"HSE06": -0.2, "r²SCAN": -0.2, "PBEsol": -0.18}, "parts_of_PBEsol's_shift_eV": {"initial_state": -0.25, "final_state": 0.07}, "change_eV": {"HSE06": -0.13, "r²SCAN": -0.12, "PBEsol": -0.12}, "parts_of_PBEsol's_change_eV": {"initial_state": -0.17, "final_state": 0.05}}], "near_atoms_angstrom": {"O237": [0.0, 0.0, 0.0], "Si151": [1.26, 1.05, 0.09], "Si153": [-1.32, 0.13, 0.96], "O221": [-0.8, 0.98, 2.25], "O217": [-2.43, 0.98, 0.13], "O235": [2.49, 0.47, -0.79], "N123": [1.77, 1.11, 1.7], "N124": [0.7, 2.68, -0.33], "N130": [-1.96, -1.36, 1.54], "Si162": [0.54, 1.76, 2.72], "O196": [0.98, 1.64, -2.69], "Si161": [0.12, 2.76, -1.94], "O190": [-1.47, 2.4, -1.89], "Si170": [-2.38, 2.47, -0.56], "O227": [1.54, -0.9, -3.05], "O193": [0.36, -1.64, 3.23], "Si156": [-1.01, -2.3, 2.68]}, "PBEsol's initial-state changes of the near atoms' lines, with no hole, eV": {"Si151 2p": 0.27, "Si153 2p": 0.31, "O221 1s": 0.04, "O217 1s": 0.1, "O235 1s": 0.09, "N123 1s": 0.11, "N124 1s": 0.1, "N130 1s": 0.1, "Si162 2p": 0.04, "O196 1s": -0.03, "Si161 2p": 0.02, "O190 1s": 0.01, "Si170 2p": 0.05, "O227 1s": -0.17, "O193 1s": 0.04, "Si156 2p": 0.03}}], "agreement_of_the_functionals_on_the_changes": {"margin": 0.1, "all methods": {"on_each_atom's_sign": {"agree": 3, "disagree": 0}, "on_each_pair's_order": {"agree": 2, "disagree": 0, "too_close_to_tell": 1}}, "r²SCAN against HSE06": {"on_each_atom's_sign": {"agree": 3, "disagree": 0}, "on_each_pair's_order": {"agree": 2, "disagree": 0, "too_close_to_tell": 1}, "mean_difference": 0.00333, "mean_absolute_difference_as_percent_of_the_mean_size": 1.1, "mean_absolute_difference_in_changes_between_atoms_as_percent_of_their_mean_size": 1.9}, "PBEsol against HSE06": {"on_each_atom's_sign": {"agree": 3, "disagree": 0}, "on_each_pair's_order": {"agree": 2, "disagree": 0, "too_close_to_tell": 1}, "mean_difference": -0.0167, "mean_absolute_difference_as_percent_of_the_mean_size": 7.8, "mean_absolute_difference_in_changes_between_atoms_as_percent_of_their_mean_size": 7.5}}, "median minutes for one hole on 32 CPUs, with each functional starting from the last one's orbitals": {"PBEsol": 3.2, "r²SCAN": 4.3, "HSE06": 16.3}, "run_times": ["single points of the ground state in VASP, in PBEsol, then r²SCAN, then HSE06, 2 runs (235 to 236 atoms): 1,782 to 2,044 s each on 32 vCPUs (AMD EPYC).", "single points with a core hole in VASP, in PBEsol, then r²SCAN, then HSE06, 14 runs (235 to 236 atoms): 923 to 2,719 s each on 32 vCPUs (AMD EPYC, Intel Xeon)."]}